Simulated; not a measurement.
{"formula": "WO3", "space_group": "P2_1/c", "property": "spin–orbit splittings at the band edges", "method": {"name": "r²SCAN with spin–orbit coupling", "program": "dft", "known_error": "In our tests on 11 semiconductors with no atom heavier than tellurium, r²SCAN's split-off energies were typically 5% under the measured ones (in Carrier and Wei, arXiv:cond-mat/0403409), while its gaps are usually too narrow, and its spin splittings have had only one test against measurement (Sakano et al., arXiv:1205.3005)."}, "notes": ["The bands, and so the gap, were made self-consistent with spin–orbit coupling, with no atom moved.", "The crystal has an inversion, which with time reversal keeps every level twofold, so no band's spins are split.", "The remaining notes are on the crystal's structure and ground state.", "The gap in r²SCAN is typically 20 to 30% too narrow, by our tests."], "values": {"r²SCAN_gap_without_the_coupling_eV": 2.04, "r²SCAN_gap_with_the_coupling_eV": 1.96, "valence_top_at": "Γ", "conduction_bottom_at": "Γ", "valence_spin_splitting_meV": 0, "valence_spin_splitting_coefficient_α_eV_Å": 0, "conduction_spin_splitting_meV": 0, "conduction_spin_splitting_coefficient_α_eV_Å": 0}, "measured": ["Measured: band gap 2.7 eV (indirect).", "Measured: band gap 2.8 eV (monoclinic).", "Measured: band gap 2.8 eV (n-type)."], "structure": {"cell": {"a": 7.341, "b": 7.554, "c": 10.603, "beta": 133.12}, "sites": [["W", "4e", 0.0331, 0.0301, 0.2807], ["W", "4e", 0.4688, 0.5255, 0.7168], ["O", "4e", 0.0229, 0.2406, 0.7353], ["O", "4e", 0.2134, 0.0106, 0.9951], ["O", "4e", 0.2238, 0.0355, 0.5055], ["O", "4e", 0.2787, 0.5339, 0.2787], ["O", "4e", 0.2801, 0.5336, 0.7807], ["O", "4e", 0.5026, 0.7405, 0.2206]], "relaxed_in": "r²SCAN", "starting_structure": "a measured one from the Crystallography Open Database"}, "ground_state": {"method": "r²SCAN", "program": "dft", "energy_above_hull_meV_per_atom": 0, "magnetic_order": "none"}, "notes_on_the_results": {"notes": ["Without the coupling, neither edge is a threefold level that lies clear of the other bands, so no split-off energy is given."]}, "run_times": {"this_property": ["r²SCAN+SOC single point with band energies (32 atoms, 3×3×3 k-mesh, with a search for the band edges over many further k-points): 26 s on 16 vCPUs (AMD EPYC)."]}}